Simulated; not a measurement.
{"formula": "C26H29HgNO3", "space_group": "P1", "property": "band gap", "method": {"name": "HSE06, without phonons or spin–orbit coupling, but for the values that name the coupling", "program": "dft", "known_error": ""}, "notes": ["The change that spin–orbit coupling makes to the gap is from HSE06 made self-consistent with it.", "Coordinates of k are in the reciprocal axes of the conventional cell."], "values": {"band_gap_eV": 3.84, "gap_type": "indirect", "valence_top_at": "zone-boundary point k = (0.5, 0.5, 0.5)", "conduction_bottom_at": "zone-boundary point k = (0, 0.5, 0)", "least_direct_gap_eV": 4.0, "least_direct_gap_at": "zone-boundary point k = (0, 0.5, 0)", "band_gap_with_spin_orbit_eV": 3.82, "least_direct_gap_with_spin_orbit_eV": 3.98}, "structure": {"cell": {"a": 5.103, "b": 10.106, "c": 11.086, "alpha": 71.73, "beta": 85.44, "gamma": 79.93}, "sites": [["N", "1a", -0.003, 0.0032, 0.0033], ["H", "1a", 0.0481, 0.6571, 0.8422], ["H", "1a", 0.0054, 0.21, 0.0161], ["H", "1a", 0.0288, 0.5916, 0.4095], ["H", "1a", 0.1201, 0.2348, 0.8214], ["H", "1a", 0.2, 0.8526, 0.8369], ["H", "1a", 0.1676, 0.5071, 0.7275], ["H", "1a", 0.2099, 0.4527, 0.588], ["H", "1a", 0.2719, 0.1827, 0.3525], ["H", "1a", 0.241, 0.3298, 0.1343], ["H", "1a", 0.3118, 0.3545, 0.9055], ["H", "1a", 0.3443, 0.0956, 0.7881], ["H", "1a", 0.3494, 0.8657, -0.0056], ["H", "1a", 0.4005, 0.0188, 0.0262], ["H", "1a", 0.4005, 0.0884, 0.5779], ["H", "1a", 0.453, 0.4723, 0.2296], ["H", "1a", 0.5464, 0.9793, 0.225], ["H", "1a", 0.5753, 0.5347, 0.7699], ["H", "1a", 0.5671, 0.4259, 0.4567], ["H", "1a", 0.6388, 0.0603, 0.3905], ["H", "1a", 0.6876, 0.1589, 0.0287], ["H", "1a", 0.6927, 0.3298, 0.6823], ["H", "1a", 0.7733, 0.7339, 0.7406], ["H", "1a", 0.752, 0.0911, 0.8513], ["H", "1a", 0.8718, 0.9568, 0.5079], ["H", "1a", 0.8969, 0.9331, 0.3549], ["H", "1a", 0.8583, 0.3529, 0.2912], ["H", "1a", 0.9107, 0.0838, 0.1559], ["H", "1a", 0.971, 0.9481, 0.7167], ["H", "1a", 0.9397, 0.5853, 0.6016], ["Hg", "1a", 0.8737, 0.6819, 0.1392], ["C", "1a", 0.0564, 0.2026, 0.6458], ["C", "1a", 0.123, 0.7503, 0.2389], ["C", "1a", 0.1361, 0.1467, 0.7823], ["C", "1a", 0.1456, 0.2154, 0.4249], ["C", "1a", 0.1425, 0.6769, 0.3687], ["C", "1a", 0.1479, 0.542, 0.625], ["C", "1a", 0.217, 0.1619, 0.5515], ["C", "1a", 0.2662, 0.9393, 0.0468], ["C", "1a", 0.27, 0.8602, 0.1875], ["C", "1a", 0.2991, 0.7117, 0.4477], ["C", "1a", 0.3653, 0.4038, 0.0758], ["C", "1a", 0.4032, 0.4186, 0.9471], ["C", "1a", 0.4313, 0.8947, 0.2665], ["C", "1a", 0.4484, 0.822, 0.3958], ["C", "1a", 0.4869, 0.4848, 0.1289], ["C", "1a", 0.5539, 0.5174, 0.8717], ["C", "1a", 0.6475, 0.5814, 0.0559], ["C", "1a", 0.6739, 0.5991, 0.9251], ["C", "1a", 0.7591, 0.9564, 0.4287], ["C", "1a", 0.7489, 0.3511, 0.4833], ["C", "1a", 0.8361, 0.7037, 0.8395], ["C", "1a", 0.8196, 0.2966, 0.6101], ["C", "1a", 0.8958, 0.1197, 0.0526], ["C", "1a", 0.9125, 0.3107, 0.3902], ["C", "1a", 0.9604, 0.0406, 0.8665], ["C", "1a", 0.9973, 0.9125, 0.82], ["O", "1a", 0.3142, 0.6469, 0.5755], ["O", "1a", 0.5969, 0.8496, 0.479], ["O", "1a", 0.8073, 0.8253, 0.8809]], "relaxed_in": "r²SCAN+rVV10", "starting_structure": "a measured one from the Crystallography Open Database"}, "ground_state": {"method": "r²SCAN+rVV10", "program": "dft", "energy_above_hull_meV_per_atom": 208, "band_gap_eV": 3.04, "band_gap_with_spin_orbit_eV": 3.03, "magnetic_order": "none"}, "notes_on_the_results": {"notes": ["The remaining notes are on the crystal's structure and ground state.", "Its volume ends 7% smaller than in the measured structure from which it began. The calculation leaves out thermal and zero-point expansion."]}, "run_times": {"this_property": ["HSE06 single point with band energies (60 atoms, 12 k-points, bands at 6 k-points): 32 s on 16 vCPUs (AMD EPYC).", "HSE06 single point (60 atoms, 12 k-points): 19 s on 16 vCPUs (AMD EPYC).", "HSE06+SOC single point (60 atoms, 12 k-points): 2.2 min on 16 vCPUs (AMD EPYC).", "Together these used 49 vCPU-minutes."]}}